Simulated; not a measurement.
{"formula": "Rb2VCl4", "space_group": "I4/mmm", "property": "orbital make-up of the electronic states", "method": {"name": "r²SCAN+U+rVV10 (U = 1 eV on V), with Löwdin's projections of the states", "program": "our DFT code", "known_error": "In our tests on eleven compounds of Cr to Ni, VASP's U, which acts on other orbitals than our DFT code's, gave the d states 1 to 9 points more of the valence edge, in one made the lowest empty state another band's, and moved the d states' centre up by up to 0.4 eV and the anion's p down by up to 0.6 in the five where those were compared, while another choice of orbitals often changes a share by 10 to 60% of itself."}, "notes": ["Our DFT code projects the states on free atoms' orbitals, made orthogonal by Löwdin's method, and our own script averages over energy, so counts and shares are approximate.", "A shell's centre is the mean energy of the middle 80% of its filled states, over all its element's atoms, and its marks are the means around their 10% and 90% points. Its count includes its share of the bonds, so a formally empty shell has one too.", "Energies are from the valence-band top, and states are counted down to −17 eV. A shell may have gaps between its marks, so its centre is a mean and needn't be a level. Weight in a distant band can pull a mark far out, and the centre too.", "The U lowers the filled states of the shell that it acts on and raises the empty ones, so these figures depend on its size.", "The shares of the highest filled and the lowest empty state are means over any states that are degenerate with them. Those within 0.3 eV can differ, since a flatter band nearby can outweigh that state.", "The rest of the states lies in shells that aren't named, such as most elements' outer s, or in no orbital, as between the atoms. Most metals' empty p shells aren't projected on, so their neighbours' counts and shares take in part of that weight.", "These states are calculated without spin–orbit coupling, which would split Rb 4p.", "The remaining notes are on the crystal's structure and ground state.", "In our tests on five chlorides and bromides, the gap in r²SCAN with a U was up to 1.5 eV too narrow.", "r²SCAN+U+rVV10 can choose the wrong magnetic order, or give one to a crystal that really has none."], "structure": {"cell": {"a": 4.943, "c": 16.064}, "sites": [["Rb", "4e", 0, 0, 0.3575], ["V", "2a", 0, 0, 0], ["Cl", "4c", 0, 0.5, 0], ["Cl", "4e", 0, 0, 0.1563]], "relaxed_in": "r²SCAN+U+rVV10 (U = 1 eV on V)", "starting_structure": "a calculated one from the Alexandria database"}, "values": {"filled_shells": {"Rb 4p": {"electrons_per_atom": 6.0, "centre_eV": -10.48, "lower_mark_eV": -10.5, "upper_mark_eV": -10.4}, "V 3d": {"electrons_per_atom": 3.6, "centre_eV": -0.97, "lower_mark_eV": -4.3, "upper_mark_eV": -0.1}, "Cl 3p": {"electrons_per_atom": 5.7, "centre_eV": -3.26, "lower_mark_eV": -4.7, "upper_mark_eV": -2.3}}, "shares_within_0.3_eV_of_the_valence_band_top_percent": {"V 3d": 85, "Cl 3p": 13, "the rest": 1}, "shares_within_0.3_eV_of_the_conduction_band_bottom_percent": {"V 3d": 86, "Cl 3p": 4, "the rest": 10}, "shares_of_the_highest_filled_state_percent": {"V 3d": 83, "Cl 3p": 17}, "shares_of_the_lowest_empty_state_percent": {"V 3d": 90, "Cl 3p": 2, "the rest": 8}}, "ground_state": {"method": "r²SCAN+U+rVV10", "program": "our DFT code", "energy_above_hull_meV_per_atom": 9, "magnetic_order": "antiferromagnetic"}, "notes_on_the_results": {"notes": ["The highest energy at which Rb 4p holds most of the states is −10.37 eV, and the next band begins 4.40 eV above that."]}, "run_times": {"this_property": ["Our DFT code, r²SCAN+U+rVV10 single point with density of states (14 atoms, 4×4×4 k-mesh, 648-point k-mesh for the density of states, spin-polarised): 55 s on 16 vCPUs (Intel Xeon)."]}}